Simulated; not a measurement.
{"formula": "SrNiZn", "space_group": "C2/m", "property": "relaxed structure and formation energy", "method": {"name": "r²SCAN", "program": "dft", "known_error": "On alloys and other crystals with few anions or none in our tests, it missed measured formation enthalpies by 0.05 eV per atom and volumes by 1.5% on average. Its competing phases and elements may have used any of our builds. Put on one zero, their energies agreed within 0.13 meV per atom in nine of ten, but about one magnetic run in fifty ended in another state."}, "notes": ["A learned potential took the relaxation's first steps, and DFT finished it. No distortion of lower symmetry was looked for, except any that an order of spins or orbitals brings, so the crystal may be unstable against one.", "The hull is built from a list of measured and predicted phases of these elements, in the same method. Most of those were relaxed by a learned potential and then loosely by DFT, which in a few left the potential's cell as it was.", "In our tests the cohesive energies of 22 transition metals missed by 0.4 eV per atom on average, and a compound carries its elements' errors in proportion.", "The states at the Fermi level are averaged over about 0.1 eV.", "The formation energy is relative to fcc Sr (ferromagnetic in r²SCAN, unlike the real metal; the moments lower that metal by about 8 meV per Sr atom), ferromagnetic fcc Ni and hcp Zn.", "Our list of phases has no other structure of this formula, so none was compared."], "values": {"formation_energy_eV_per_atom": -0.141, "energy_above_hull_meV_per_atom": 51, "cohesive_energy_eV_per_atom": 2.78, "band_gap_eV": 0.0, "states_at_fermi_level_per_eV_per_atom": 0.61, "unenhanced_sommerfeld_coefficient_mJ_per_K2_per_mol_of_atoms": 1.43, "density_g_per_cm3": 5.45, "volume_Å3_per_atom": 21.5, "magnetic_order": "none", "dimensions_of_bonding": 3, "is_polar": false, "nearest_neighbours_Å": {"Ni–Ni": 2.4, "Ni–Zn": 2.47, "Sr–Ni": 3.07}, "neighbours": {"Sr": "5 Ni (2 at 3.07, 2 at 3.10 and 1 at 3.34 Å), 6 Zn at 3.18 to 3.56 Å and 3 Sr (1 at 3.62 and 2 at 3.78 Å)", "Ni": "1 Ni at 2.40 Å, 3 Zn (2 at 2.47 and 1 at 2.48 Å) and 5 Sr (2 at 3.07, 2 at 3.10 and 1 at 3.34 Å)", "Zn": "3 Ni (2 at 2.47 and 1 at 2.48 Å), 2 Zn at 2.73 Å and 6 Sr at 3.18 to 3.56 Å"}, "lowest_mixture_of_other_formulas": [{"formula": "Sr2NiZn", "space_group": "R3m", "share_of_atoms": 0.444, "formation_energy_eV_per_atom": -0.148, "structure_is_from": "Alexandria"}, {"formula": "SrNi2Zn3", "space_group": "Cmcm", "share_of_atoms": 0.333, "formation_energy_eV_per_atom": -0.267, "structure_is_from": "OQMD"}, {"formula": "SrNi2Zn", "space_group": "R-3m", "share_of_atoms": 0.222, "formation_energy_eV_per_atom": -0.17, "structure_is_from": "OQMD"}], "energy_above_that_mixture_meV_per_atom": 51}, "structure": {"cell": {"a": 11.263, "b": 4.078, "c": 7.168, "beta": 128.41}, "sites": [["Sr", "4i", 0.0701, 0, 0.3059], ["Ni", "4i", 0.3716, 0, 0.3198], ["Zn", "4i", 0.274, 0, 0.9006]], "relaxed_in": "r²SCAN", "before_relaxation": {"source": "a calculated one, made by putting other elements into a structure from the Materials Project or the Crystallography Open Database and relaxing it with the learned potential PET-OMat", "space_group": "C2/m", "cell": {"a": 11.335, "b": 4.107, "c": 7.263, "beta": 128.83}, "sites": [["Sr", "4i", 0.0692, 0, 0.3074], ["Ni", "4i", 0.3704, 0, 0.3197], ["Zn", "4i", 0.2789, 0, 0.9003]]}}, "notes_on_the_results": {"notes": ["No lower state came from starting with parallel or opposed spins."]}, "run_times": {"relaxation_and_ground_state": ["r²SCAN single point, 12 runs: from 6 s (6 atoms, 240 k-points, light settings) to 44 s (6 atoms, 672 k-points) on 4 vCPUs, summing to 3.6 min.", "r²SCAN relaxation (6 atoms, 288 k-points, 5 steps): 22 s on 4 vCPUs (Intel Xeon Platinum 8488C).", "r²SCAN single point with band energies (6 atoms, 360 k-points, bands at 477 k-points): 84 s on 4 vCPUs (Intel Xeon Platinum 8259CL).", "Together these used 22 vCPU-minutes."]}}